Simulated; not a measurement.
{"formula": "Li2(OH)I", "space_group": "Pnma", "property": "Bader charges", "method": {"name": "r²SCAN, with Bader's analysis of the density", "program": "our DFT code", "known_error": "In our tests on over 100 crystals, our DFT code's and VASP's mean charges of an element differed by 0.01 e in the median, and by about 0.3 e at most, in perchlorates, where our DFT code's match a calculation with all the electrons."}, "notes": ["A Bader charge is not an oxidation state: in a salt it's usually smaller, and in an alloy it also counts how the atoms share the space.", "Our own script averages the atoms' charges, and gives any maximum of the density on a bond between two like atoms of a non-metal or metalloid to those atoms.", "The values leave out spin–orbit coupling.", "The remaining notes are on the crystal's structure and ground state.", "The gap in r²SCAN is typically 20 to 30% too narrow, by our tests.", "With spin–orbit coupling a gap in r²SCAN is usually too narrow, so it needn't be nearer the real one than the gap without."], "caution": "The crystal's structure or ground state is in some doubt; see the notes after the results.", "values": {"mean_charges_e": {"Li": 0.89, "O": -1.48, "H": 0.56, "I": -0.86}, "mean_basin_volumes_Å3": {"Li": 3.6, "O": 21.9, "H": 3.1, "I": 61.3}}, "structure": {"cell": {"a": 10.335, "b": 5.556, "c": 6.664}, "sites": [["Li", "8d", 0.1095, 0.0004, 0.061], ["O", "4c", 0.4804, 0.25, 0.4177], ["H", "4c", 0.4499, 0.25, 0.2804], ["I", "4c", 0.3258, 0.25, 0.9154]], "relaxed_in": "r²SCAN", "starting_structure": "a calculated one from the Materials Project"}, "ground_state": {"method": "r²SCAN", "program": "our DFT code", "energy_above_hull_meV_per_atom": 0, "magnetic_order": "none"}, "notes_on_the_results": {"notes": ["The basins leave out 2% of the cell, where the density is under 0.001 electrons per bohr³.", "The remaining notes are on the crystal's structure and ground state.", "The competing phase LiI in space group P6_3mc has its ions in tetrahedra, and isn't the usual form, which is rock salt."]}, "run_times": {"this_property": ["Our DFT code, r²SCAN single point with Bader charges (20 atoms, 108 k-points): 22 s on 4 vCPUs (AMD EPYC)."]}}